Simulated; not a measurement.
{"formula": "Nb3Sb3O13", "space_group": "Cm", "property": "elastic stiffness", "method": {"name": "r²SCAN, from the stresses under small strains with the atoms relaxed, at 0 K", "program": "dft", "known_error": "In our tests of r²SCAN on semiconductors and insulators without moments, the bulk modulus was typically 6% from the measured one (167 crystals), and the shear modulus 4%, mostly too high (57)."}, "notes": ["The values leave out spin–orbit coupling.", "The remaining notes are on the crystal's structure and ground state.", "In a wide-gap oxide of Ti, V, Nb, Ta, Mo or W, the gap in r²SCAN is typically 0 to 15% below the measured edge of absorption, by our tests."], "caution": "Some of these results are doubtful; see the notes after them.", "values": {"bulk_modulus_GPa": null, "shear_modulus_GPa": null, "young_modulus_GPa": null, "poisson_ratio": null, "elastically_stable": null, "elastic_constants_GPa": null, "density_g_per_cm3": 4.79}, "structure": {"cell": {"a": 13.012, "b": 7.399, "c": 7.472, "beta": 124.83}, "sites": [["Nb", "2a", 0, 0, 0], ["Nb", "4b", 0.2497, 0.2487, 0.5287], ["Sb", "2a", 1.0031, 0, 0.5086], ["Sb", "4b", 0.2533, 0.2625, 0.0884], ["O", "2a", 0.0632, 0, 0.8129], ["O", "2a", 0.3035, 0, 0.5558], ["O", "2a", 0.6778, 0, 0.9969], ["O", "2a", 0.7027, 0, 0.4576], ["O", "2a", 0.9487, 0, 0.1988], ["O", "4b", 0.1228, 0.1908, 0.565], ["O", "4b", 0.1414, 0.1891, 0.1838], ["O", "4b", 0.3707, 0.3137, 0.416], ["O", "4b", 0.3815, 0.3154, 0.8192]], "relaxed_in": "r²SCAN", "starting_structure": "a calculated one from the Materials Project"}, "ground_state": {"method": "r²SCAN", "program": "dft", "energy_above_hull_meV_per_atom": 30, "magnetic_order": "none"}, "notes_on_the_results": {"notes": ["A strain of about 1% moves atoms by up to 0.15 Å, too far for the stresses to be taken as linear in it, so there are no reliable elastic constants. The crystal is very soft along that motion, or unstable. Atoms of the site Nb2, counting that element's sites in the structure's order, move furthest, one of them roughly along [111], under the strain ε₅ = +1.5%, ε₆ = −1.5% (x along a and y in the plane of a and b).", "A linear fit to the stresses all the same gives, in GPa, C₁₁ = 170, C₁₂ = 46.5, C₁₃ = 66.2, C₂₂ = 219, C₂₃ = 42.6, C₃₃ = 195, C₄₄ = 46.8, C₅₅ = 64.5, C₆₆ = 47.6, C₁₅ = −9.5, C₂₅ = 6.8, C₃₅ = −12.2, C₄₆ = 18.2 (atoms relaxed under strains of about 1%, x along a and y in the plane of a and b). Hill's mean of those gives a bulk modulus of 99.0 GPa and a shear modulus of 56.5 GPa. These numbers may be far off, and don't count as results."]}, "run_times": {"this_property": ["r²SCAN relaxation in a fixed cell for the elastic constants, 8 runs (19 atoms, 72 k-points): from 16 s (7 steps) to 68 s (11 steps) on 16 vCPUs (AMD EPYC), summing to 5.5 min."]}}